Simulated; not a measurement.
{"formula": "Rb3Fe2Cl9", "space_group": "P-3m1", "property": "Bader charges", "method": {"name": "r²SCAN+U+rVV10 (U = 2.5 eV on Fe), with Bader's analysis of the density", "program": "our DFT code", "known_error": "In our tests on over 100 crystals, our DFT code's and VASP's mean charges of an element differed by 0.01 e in the median, and by about 0.3 e at most, in perchlorates, where our DFT code's match a calculation with all the electrons."}, "notes": ["Sites are numbered by element in the order of the structure's list, and are given only where an element's atoms differ by 0.05 e or more.", "A Bader charge is not an oxidation state: in a salt it's usually smaller, and in an alloy it also counts how the atoms share the space.", "Our own script averages the atoms' charges, and gives any maximum of the density on a bond between two like atoms of a non-metal or metalloid to those atoms.", "The remaining notes are on the crystal's structure and ground state.", "In our tests on five chlorides and bromides, the gap in r²SCAN with a U was up to 1.5 eV too narrow.", "r²SCAN+U+rVV10 can choose the wrong magnetic order, or give one to a crystal that really has none."], "values": {"mean_charges_e": {"Rb": 0.88, "Fe": 1.66, "Cl": -0.66}, "charges_of_unlike_sites_e": {"Cl1": -0.71, "Cl2": -0.63}, "mean_basin_volumes_Å3": {"Rb": 26.2, "Fe": 9.3, "Cl": 28.7}}, "structure": {"cell": {"a": 6.925, "c": 8.572}, "sites": [["Rb", "1a", 0, 0, 0], ["Rb", "2d", "1/3", "2/3", 0.3412], ["Fe", "2d", "1/3", "2/3", 0.8162], ["Cl", "3e", 0.5, 0, 0], ["Cl", "6i", 0.1707, 0.8293, 0.678]], "relaxed_in": "r²SCAN+U+rVV10 (U = 2.5 eV on Fe)", "starting_structure": "a calculated one from the Alexandria database"}, "ground_state": {"method": "r²SCAN+U+rVV10", "program": "our DFT code", "energy_above_hull_meV_per_atom": 0, "magnetic_order": "antiferromagnetic"}, "run_times": {"this_property": ["Our DFT code, r²SCAN+U+rVV10 single point with Bader charges (14 atoms, 144 k-points, spin-polarised): 37 s on 16 vCPUs (Intel Xeon)."]}}